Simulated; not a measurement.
{"formula": "Co3Al", "space_group": "Cmcm", "property": "magnetocrystalline anisotropy and orbital moments", "method": {"name": "r²SCAN with spin–orbit coupling, in the projected form, by second variation, summed by tetrahedra, without the spins' canting", "program": "dft", "known_error": "On 20 ferromagnetic metals in our tests, given their measured structures and orders, it had the measured easy direction for 16 and the anisotropy constant within a factor of two for 10, but another order can reverse its sign. r²SCAN has no unique form for spins that can tilt. On 60 random magnets with small cells, in the DFT code but with smearing, older PAW data and coarser k-meshes, the spin–orbit part in its multicollinear form, which we trust less, differed from the projected form's by a median of 21%, and had the other sign for 6."}, "notes": ["These values belong to the calculated collinear order, which may well not be the real one, and another order would have others.", "The anisotropy field is 2K/M, the magnetic hardness is √(K/μ₀M²), and the bound on the energy product is for a coercivity as large as that field.", "An element's sites are numbered as they come in the structure.", "The remaining notes are on the crystal's structure and ground state.", "r²SCAN puts the magnetic metals Cr, Fe and Co too low in energy beside many of their compounds, so one that has been made can seem unstable, most of all where that element is among its competing phases.", "r²SCAN can give a metal moments that are too large, or that the real one lacks, and can choose the wrong order."], "structure": {"cell": {"a": 5.653, "b": 8.009, "c": 4.02}, "sites": [["Co", "4c", 0, 0.1286, 0.25], ["Co", "8g", 0.2434, 0.8774, 0.25], ["Al", "4c", 0, 0.6261, 0.25]], "relaxed_in": "r²SCAN", "starting_structure": "a calculated one from the Open Quantum Materials Database"}, "values": {"anisotropy_constant_MJ_per_m3": 0.21, "anisotropy_energy_meV_per_magnetic_atom": 0.02, "easy_axis": "c", "hard_axis": "b", "direction_is_clear_of_the_k_point_error": true, "anisotropy_field_T": 0.42, "magnetic_hardness_parameter": 0.41, "bound_on_the_energy_product_kJ_per_m3": 282, "spin_magnetisation_T": 1.26, "orbital_moments_μB": {"spins along c": {"Co2": 0.052, "Co1": 0.076, "Al": -0.002}, "spins along a": {"Co2": 0.056, "Co1": 0.074, "Al": -0.002}}}, "ground_state": {"method": "r²SCAN", "program": "dft", "energy_above_hull_meV_per_atom": 37, "magnetic_order": "ferromagnetic"}, "notes_on_the_results": {"notes": ["Spin–orbit coupling is added to the collinear state by second variation. In r²SCAN the spin moments within atomic spheres are Co2 1.59, Co1 2.15, Al −0.05 μB.", "The easiest direction is c. Spins along a cost 0.0200 meV per magnetic atom more, and along b, the hardest, 0.0874. The barrier between the first two is K = 0.211 MJ/m³, to within about 0.019 from the k-points and how they are summed.", "In meV per magnetic atom, the energy along a less that along c is made of +0.0151 from spin–orbit coupling in second variation with smearing, −0.0015 from removing the smearing and +0.0064 from the dipolar fields between the atoms (without a sample's shape). Half the change in each element's spin–orbit energy is Co +0.0146, Al +0.0002. That splits what two elements cause together equally between them, and would add up to the first part if second order were exact.", "Orbital moments are means over a site's atoms, projected on orthogonalised (Löwdin) atomic orbitals, in second variation, and positive where parallel to the atom's spin.", "The dipolar part is summed over the spin density of the run without spin–orbit coupling. It leaves out each atom's field on itself, taking an atom to be all the points that lie nearest to it.", "In its projected form, r²SCAN sees the spin density only along the direction that is being tested, so a tilt of the spins away from that direction has no exchange field. Symmetry lets the spins cant when they lie along some of these directions. The projected form leaves out the energy of that canting, which can exceed the whole anisotropy, and reverse its sign.", "The finest k-mesh has 2,520 points. The directions' energies are summed on it by tetrahedra, which have no smearing but converge more slowly with the k-mesh. The density, the spin and orbital moments and the elements' shares have a Gaussian smearing of 0.1 eV. The PAW data and the cutoff, of 561 eV, are the defaults of the DFT code.", "The anisotropy is for 0 K, and includes the dipolar energy. We haven't tested the orbital moments against measurements. The anisotropy belongs to the distorted crystal, and can be quite different in space group P6_3/mmc, with which the relaxation began.", "The remaining notes are on the crystal's structure and ground state.", "The crystal's relaxation began in space group P6_3/mmc with 8 atoms in the primitive cell, and didn't keep that symmetry."]}, "run_times": {"this_property": ["r²SCAN single point (16 atoms, 315 k-points, spin-polarised): 99 s on 8 vCPUs (Intel Xeon).", "NumPy and SciPy, dipolar sum over the spin density: 10 s on 8 vCPUs (Intel Xeon).", "r²SCAN single point with force-theorem magnetic anisotropy, continued from the converged state (16 atoms, 315 k-points, 2,520-point k-mesh for the non-self-consistent bands, spin-polarised): 15 min on 8 vCPUs (Intel Xeon).", "Together these used 2.3 vCPU-hours."]}}